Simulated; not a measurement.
{"material": "amorphous AlN", "defect": "holes trapped by the film itself, singly and as a closed-shell pair", "method": "These results are calculated by density functional theory, in the hybrid HSE06 unless a key names another functional. The film is modelled by 6 periodic cells, with no surface, which were chosen from 12 for a low energy and a wide gap. First the learned potential PET-MAD-S 1.6 quenched them from the melt at about 100 K/ps, with springs to keep hot anions from pairing. r²SCAN then aged each by keeping whichever of over 100 local disturbances lowered it, and r²SCAN+rVV10 relaxed it to zero stress. Plain r²SCAN then relaxed its atoms once more. Each site is one cell, with the deepest trap that was found in it at each charge. A pair can lie elsewhere than a single carrier, or switch several bonds, so U needn't be one trap's. Our plane-wave PAW DFT code relaxed each charge at fixed volume and spin, first in r²SCAN (500 eV) from distorted starts and from the neighbouring charges' structures, and then in HSE06 (450 eV) from the best of those, at the k-point (¼, ¼, ¼), with Γ too for the band edges. Spin–orbit coupling and zero-point motion are left out. Charged cells have Kumagai and Oba's correction, and vertical levels that of Gake et al., both in our own code, with the film's dielectric constants from perturbation theory in r²SCAN, at Γ in one to three of its cells.", "known_error": "In our tests, mostly on vacancies, H and main-group guests in oxides and nitrides, a site's thermodynamic level in HSE06 moved by 0.05 eV in VASP at the same structures (root mean square), by 0.2 in a cell four times as large, and by 0.2 with 60% more starts, which moved a mean of six sites by 0.1. Most hardly moved, and a few by 1 eV or more. Those starts moved HSE06's vertical levels by 0.4 eV, and formation energies in both HSE06 and r²SCAN by 0.2, apart from two sites in Si₃N₄. Where we compared them, HSE06's gaps of such cells lay from about 1.5 eV under measured ones (SiO₂ and AlN) to about 1 over (Nb₂O₅), so whether a level near an edge is in a real film's gap isn't settled.", "check_against_measurements": "We found no measured level of an identified defect in an amorphous nitride. In HSE06, eleven vertical levels in amorphous oxides were 0.9 eV from measured absorption, photoemission and detrapping energies (root mean square), which misses our bar of 0.6, though an absorption also has the attraction that these leave out. The error in a change was 1.2 eV, against 2.1 for predicting none. HSE06's thermodynamic levels in two silicate glasses failed against redox potentials in melts: under 80% of pairs were in order, and changes were worse than predicting none. A melt compensates each charge and these cells don't, and the errors follow the defect's charge, by about 1 eV for each unit.", "definitions": "A level is the Fermi level at which two relaxed charges are equal in energy, whatever barrier lies between them. A vertical level keeps the atoms of its first charge, and has no attraction between electron and hole. Each method's edges are its own highest filled and lowest empty levels of the same cell with nothing added. They can be tail states, and they and the film's own traps can lie on the miscoordinated atoms that a fast quench leaves. U is the level at which a charge gains an electron less that at which it loses one. A carrier counts as spread if under about half of it lies in a sphere of 15 atoms' volume. So small a cell can't hold a shallow, hydrogen-like state. A state with no unpaired electron is spin-restricted. Each method has its own state of each charge, which is the lowest that it found, except that one with a spread carrier has to be 0.7 eV lower to count. Charges that weren't tried can be lower, as the film itself can trap further carriers. A bond is any contact within 0.45 Å of the covalent radii's sum that no third atom bridges at over 80°. An atom's spin or share is that in its Voronoi cell.", "charges_tried": ["+2", "+1", "0"], "site": "2 of 6", "the_host_cells_atoms_by_number_of_bonds_in_r2scan": {"Al": {"4": 53, "5": 1}, "N": {"3": 3, "4": 47, "5": 4}}, "structure_before_relaxing_made_from_the_r2scan_host": {"lattice_angstrom": [[10.742, 0.172, 0.075], [0.171, 10.471, 0.019], [0.075, 0.019, 10.5]], "positions_angstrom": {"Al1": [9.69, 9.72, 7.01], "Al2": [7.96, 9.55, 8.85], "Al3": [1.44, 8.72, 1.85], "Al4": [10.16, 3.33, 4.6], "Al5": [1.28, 1.57, 2.38], "Al6": [2.78, 4.2, 3.59], "Al7": [6.83, 9.28, 5.99], "Al8": [10.4, 0.65, 5.07], "Al9": [3.72, 4.51, 6.25], "Al10": [6.94, 7.58, 0.32], "Al11": [4.84, 2.05, 5.24], "Al12": [8.0, 5.12, 9.97], "Al13": [9.15, 7.67, 5.15], "Al14": [3.3, 7.26, 6.69], "Al15": [6.4, 3.87, 7.47], "Al16": [8.23, 5.8, 2.76], "Al17": [6.17, 9.57, 2.76], "Al18": [10.28, 2.61, 10.4], "Al19": [5.05, 0.64, 0.09], "Al20": [1.23, 2.84, 7.43], "Al21": [0.98, 8.17, 5.29], "Al22": [10.29, 7.04, 7.98], "Al23": [7.89, 0.33, 0.85], "Al24": [9.66, 4.16, 7.92], "Al25": [7.35, 6.65, 7.87], "Al26": [6.03, 6.6, 5.17], "Al27": [0.75, 3.98, 2.06], "Al28": [9.0, 8.18, 1.91], "Al29": [2.38, 1.64, 5.2], "Al30": [8.74, 3.0, 1.98], "Al31": [2.7, 0.1, 10.37], "Al32": [10.61, 9.78, 9.91], "Al33": [7.98, 2.14, 9.49], "Al34": [5.94, 2.25, 2.35], "Al35": [1.61, 10.34, 7.5], "Al36": [5.25, 5.43, 2.08], "Al37": [3.67, 3.27, 0.72], "Al38": [10.5, 6.81, 0.25], "Al39": [5.08, 8.67, 8.66], "Al40": [6.81, 4.18, 4.36], "Al41": [0.39, 6.34, 3.15], "Al42": [6.09, 0.75, 7.74], "Al43": [3.8, 10.45, 2.84], "Al44": [4.26, 8.19, 0.99], "Al45": [1.86, 4.78, 9.13], "Al46": [0.87, 5.23, 5.67], "Al47": [8.82, 1.64, 6.78], "Al48": [7.56, 1.15, 4.05], "Al49": [3.49, 7.35, 3.75], "Al50": [4.03, 9.53, 5.79], "Al51": [2.53, 5.95, 1.22], "Al52": [3.65, 2.29, 8.17], "Al53": [4.74, 5.85, 9.6], "Al54": [2.29, 7.85, 9.4], "N55": [0.79, 4.61, 3.87], "N56": [3.53, 5.72, 2.81], "N57": [0.39, 3.41, 9.02], "N58": [9.34, 7.14, 3.39], "N59": [7.48, 7.48, 6.11], "N60": [5.32, 9.75, 7.14], "N61": [4.55, 7.74, 5.32], "N62": [1.57, 7.81, 3.53], "N63": [0.93, 6.51, 9.1], "N64": [2.83, 3.93, 7.79], "N65": [2.39, 3.09, 2.1], "N66": [3.68, 1.76, 9.99], "N67": [10.7, 3.88, 6.39], "N68": [8.13, 2.98, 7.82], "N69": [7.93, 10.48, 7.16], "N70": [1.64, 9.71, 9.27], "N71": [3.88, 7.24, 8.48], "N72": [10.51, 8.65, 0.97], "N73": [5.34, 3.69, 1.46], "N74": [2.52, 7.71, 0.72], "N75": [2.37, 1.4, 7.1], "N76": [3.26, 4.91, 10.36], "N77": [5.11, 0.66, 1.93], "N78": [10.51, 0.79, 7.04], "N79": [9.68, 8.77, 8.57], "N80": [5.3, 2.29, 7.2], "N81": [2.29, 8.91, 6.43], "N82": [6.5, 5.85, 3.45], "N83": [7.02, 9.94, 4.32], "N84": [5.84, 4.86, 5.97], "N85": [10.11, 9.33, 5.25], "N86": [6.37, 5.2, 8.84], "N87": [0.86, 1.57, 4.19], "N88": [4.47, 8.69, 2.73], "N89": [8.46, 3.47, 0.13], "N90": [6.22, 2.47, 4.19], "N91": [2.58, 5.88, 5.79], "N92": [8.96, 5.8, 8.41], "N93": [6.87, 8.1, 9.02], "N94": [9.37, 0.86, 10.11], "N95": [3.4, 3.2, 4.99], "N96": [10.62, 6.93, 6.13], "N97": [10.56, 2.64, 1.69], "N98": [3.75, 0.51, 4.64], "N99": [8.46, 6.46, 0.81], "N100": [8.97, 1.82, 4.99], "N101": [5.36, 6.72, 0.66], "N102": [0.66, 5.66, 1.41], "N103": [6.74, 0.72, 9.64], "N104": [7.73, 1.5, 2.19], "N105": [7.48, 9.09, 1.38], "N106": [2.2, 10.48, 1.74], "N107": [8.65, 4.13, 3.47], "N108": [4.48, 9.54, 10.19]}}, "gap_in_hse06_ev": 3.49, "gap_in_r2scan_ev": 2.74, "levels": [{"charges": "+2/+1", "above_valence_edge_in_hse06_ev": 1.17, "below_conduction_edge_in_hse06_ev": 2.32, "above_valence_edge_in_r2scan_ev": 0.41}, {"charges": "+1/0", "above_valence_edge_in_hse06_ev": 0.64, "below_conduction_edge_in_hse06_ev": 2.85, "above_valence_edge_in_r2scan_ev": 0.16}, {"charges": "+2/0", "above_valence_edge_in_hse06_ev": 0.9, "below_conduction_edge_in_hse06_ev": 2.59, "above_valence_edge_in_r2scan_ev": 0.28}], "vertical_levels": [{"from_charge": "+1", "to_charge": "0", "above_valence_edge_in_hse06_ev": 1.79, "below_conduction_edge_in_hse06_ev": 1.7}], "u_by_charge_in_hse06_ev": {"+1": -0.53}, "states_in_hse06": [{"charge": "+2", "unpaired_electrons": 0, "carriers": "bound", "lowest_of_the_charges_tried_at_fermi_levels": "below 0.90 eV", "correction_included_in_hse06_ev": 0.69, "new_bonds_between_anions": ["N64–N91 at 1.60 Å"], "trapped_pairs": [{"what": "two holes, in a new bond", "mainly_on": [{"atom": "N64", "bonds": "N at 1.60, Al at 1.90, Al at 1.90, Al at 2.08 Å"}, {"atom": "N91", "bonds": "N at 1.60, Al at 1.89, Al at 1.91, Al at 1.91 Å"}]}], "unpaired_electrons_tried_in_either_method": [0], "starts": {"HSE06": 2, "r²SCAN": 11}, "largest_force_ev_per_angstrom": 0.008, "relaxed_positions_of_atoms_that_moved_over_0.15_angstrom": {"Al9": [4.13, 4.35, 6.14], "Al11": [4.87, 1.91, 5.17], "Al14": [3.27, 7.12, 6.82], "Al20": [0.71, 2.34, 7.38], "Al46": [0.85, 5.08, 5.76], "Al52": [3.56, 2.4, 8.1], "N61": [4.4, 7.52, 5.34], "N64": [3.04, 4.38, 7.7], "N91": [2.59, 5.37, 6.53]}}, {"charge": "+1", "unpaired_electrons": 1, "carriers": "bound", "correction_included_in_hse06_ev": 0.18, "atoms_with_most_spin": [{"atom": "N91", "spin": 0.69, "bonds": "Al at 1.83, Al at 1.86, Al at 1.88 Å"}, {"atom": "N64", "spin": 0.18, "bonds": "Al at 1.87, Al at 1.91, Al at 1.91, Al at 2.00 Å"}], "other_minima": [{"uncorrected_energy_over_this_in_hse06_ev": 0.17, "unpaired_electrons": 1}, {"uncorrected_energy_over_this_in_hse06_ev": 0.4, "unpaired_electrons": 1}], "unpaired_electrons_tried_in_either_method": [1], "starts": {"HSE06": 6, "r²SCAN": 7}, "largest_force_ev_per_angstrom": 0.013, "relaxed_positions_of_atoms_that_moved_over_0.15_angstrom": {"Al9": [3.87, 4.41, 6.23], "N91": [2.58, 5.74, 6.05]}}, {"charge": "0", "unpaired_electrons": 0, "lowest_of_the_charges_tried_at_fermi_levels": "above 0.90 eV", "unpaired_electrons_tried_in_either_method": [0], "starts": {"HSE06": 2, "r²SCAN": 3}, "largest_force_ev_per_angstrom": 0.007}]}